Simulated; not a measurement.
{"formula": "YNbO2(SeO3)2", "space_group": "Cmce", "property": "surface energy and band edges", "of": {"face": "(1 1 0)", "termination": "3 O, with 3 O at 0.30 Å and OSe at 0.69 Å beneath it as cut"}, "method": {"name": "r²SCAN on a slab, with HSE06 for the band edges that are marked so", "program": "dft", "known_error": "In our tests on ten faces, ionisation energies were on average 0.4 eV off in HSE06 and 0.8 in r²SCAN, and up to 1.1 and 1.7 too low (MgO), and seven faces' affinities 0.3 and 0.4 eV off on average, and up to 0.9 and 1.2; the surface energy is untested."}, "notes": ["The cut parts a slightly buckled plane of atoms, and a face that ends in the whole plane can have very different values.", "The slab is bare and stoichiometric. A learned potential (PET-OMat) chose its cut and starting positions, from which r²SCAN relaxed it, with its middle held. A reconstruction may have been missed.", "The remaining notes are on the crystal's structure and ground state.", "The gap in r²SCAN is typically 20 to 30% too narrow, by our tests."], "caution": "Some of these results are doubtful; see the notes after them.", "values": {"surface_energy_J_per_m2": 0.77, "ionisation_energy_eV": 7.34, "electron_affinity_eV": 4.56, "ionisation_energy_hse06_eV": 8.14, "electron_affinity_hse06_eV": 4.3, "gap_at_face_eV": 2.79, "tensile_surface_stress_averaged_over_directions_N_per_m": 0.0, "outer_atoms_move_out_from_slab_middle_A": {"O": {"least": -0.04, "greatest": 0.24}}}, "structure": {"cell": {"a": 7.582, "b": 7.964, "c": 21.573}, "sites": [["Y", "8d", 0.246, 0, 0], ["Nb", "8e", 0.25, -0.0016, 0.25], ["Se", "8f", 0, 0.147, 0.1326], ["Se", "8f", 0, 0.1851, 0.4026], ["O", "8e", 0.25, 0.2729, 0.25], ["O", "8f", 0, 0.0138, 0.5655], ["O", "8f", 0, 0.0241, 0.2713], ["O", "8f", 0, 0.0753, 0.0581], ["O", "16g", 0.1759, 0.0295, 0.1581], ["O", "16g", 0.1753, 0.2469, 0.9459]], "relaxed_in": "r²SCAN", "starting_structure": "a calculated one from the Materials Cloud three-dimensional crystals database, as copied in the data set Massive Atomic Diversity", "slab": {"atoms": 144, "thickness_A": 16.5, "surface_cell": {"a": 5.5, "b": 21.57, "gamma": 90.0}}}, "ground_state": {"method": "r²SCAN", "program": "dft", "energy_above_hull_meV_per_atom": 0, "magnetic_order": "none"}, "notes_on_the_results": {"notes": ["Relaxing forms new Se–O bonds of 1.69 Å in place of severed ones.", "It moves O atoms by up to 2.1 Å, so the values are of a face that has rearranged, and may no longer end as it was cut.", "The surface stress isn't converged with thickness: a thinner slab gives -0.2 N/m.", "The cut breaks 6.7 Y–O (2.33 to 2.40 Å), 3.4 Nb–O (1.96 to 2.19 Å) and 3.4 Se–O (1.72 to 1.73 Å) bonds per nm², for the two new faces together."]}, "run_times": {"this_property": ["The learned potential PET-OMat, first guess at the structure, which DFT may not use (48 atoms): 14 s on 4 vCPUs (AMD EPYC).", "The learned potential PET-OMat, screening and relaxations of candidate slabs, 4 runs: from 4.2 min (at most 128 atoms, 1 face) to 20 min (at most 200 atoms, 11 faces) on 16 vCPUs (AMD EPYC), summing to 35 min.", "r²SCAN relaxation in a fixed cell, 7 runs (cell with vacuum): from 42 s (96 atoms, 3 k-points, 8 steps) to 5.8 min (144 atoms, 14 k-points, 9 steps) on 16 vCPUs (AMD EPYC), summing to 15 min.", "r²SCAN single point, 12 runs: from 20 s (96 atoms, 3 k-points, cell with vacuum) to 11 min (144 atoms, 30 k-points, cell with vacuum) on 16 vCPUs (AMD EPYC), summing to 28 min.", "r²SCAN single point, 3 runs (48 atoms): from 24 s (21 k-points) to 36 s (20 k-points) on 4 vCPUs (AMD EPYC), summing to 92 s.", "r²SCAN single point with band energies, 3 runs (cell with vacuum): from 2.5 min (144 atoms, 4 k-points, bands at 14 k-points) to 7.2 min (144 atoms, 30 k-points, bands at 14 k-points) on 16 vCPUs (AMD EPYC), summing to 12 min.", "r²SCAN single point with band energies, 2 runs (48 atoms, bands at 1 k-point): 15 s (15 k-points) and 20 s (18 k-points) on 4 vCPUs (AMD EPYC).", "HSE06 single point with band energies (48 atoms, 18 k-points, bands at 1 k-point): 42 s on 32 vCPUs (AMD EPYC).", "HSE06 single point, 2 runs (cell with vacuum): 2.5 min (96 atoms, 3 k-points) and 4.2 min (144 atoms, 2 k-points) on 16 vCPUs (AMD EPYC).", "Together these used 27 vCPU-hours.", "These runs were for 4 cuts of its faces together."]}}